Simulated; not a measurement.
{"formula": "Ni3Ga", "space_group": "P6_3/mmc", "property": "magnetic ground state among collinear orders", "method": {"name": "r²SCAN", "program": "dft", "known_error": "On metals of V to Ni other than oxides and halides in our tests, it told rightly whether a magnet has a net moment or is an antiferromagnet in 82 of 96, made strong magnets' net moments 14% too large on average, and gave moments to 13 of 22 that have no magnetic order. Its competing phases and elements may have used any of our builds. Put on one zero, their energies agreed within 0.13 meV per atom in nine of ten, but about one magnetic run in fifty ended in another state."}, "notes": ["The moments are spins alone, and a site's is that within a sphere whose radius is about 0.4 of its atom's shortest bond.", "Plain r²SCAN's moments in the antiferromagnetic metals that we tested were about right where the measured ones are large, but 1 to 2 μB too high where those are about 2 μB or less. Plain r²SCAN also gives moments, small or large, to many metals that have no magnetic order."], "caution": "Some of these results are doubtful; see the notes after them.", "values": {"magnetic_order": "antiferromagnetic", "kind_of_order_is_decided_in_this_method": false, "net_moment_μB_per_formula_unit": 0.0, "site_moments_μB": {"Ni": [0.4, -0.4, 0.35, -0.35]}, "list_of_orders": [{"order": "the ground state's order (spins opposed in none of the Ni–Ni pairs at 2.48 Å and 2/3 at 2.55 Å)", "energy_meV_per_magnetic_atom": -0.4}, {"order": "parallel spins", "energy_meV_per_magnetic_atom": 0}, {"order": "spins opposed in 1/3 of the Ni–Ni pairs at 2.48 Å and none at 2.55 Å (0.2 μB on Ni)", "energy_meV_per_magnetic_atom": 12.5}, {"order": "no moments", "energy_meV_per_magnetic_atom": 15.9}]}, "measured": ["Measured on Ni3Ga (Pm-3m): saturation moment per atom 0.122 μB (doped with 1 at.% Fe; printed per Fe atom, magnetization).", "Measured on Ni3Ga (Pm-3m): saturation moment per atom 0.029 μB (doped with 0.1 at.% Fe; printed per Fe atom, magnetization)."], "structure": {"cell": {"a": 5.038, "c": 4.038}, "sites": [["Ni", "6h", 0.8358, 0.6716, 0.25], ["Ga", "2c", "1/3", "2/3", 0.25]], "relaxed_in": "r²SCAN", "starting_structure": "a calculated one from the Open Quantum Materials Database"}, "ground_state": {"method": "r²SCAN", "program": "dft", "energy_above_hull_meV_per_atom": 14}, "notes_on_the_results": {"notes": ["By their coarse meshes of k-points, the list's energies can be several meV off.", "The crystal lies 14 meV per atom above another structure of this formula, one from the Materials Project in space group Pm-3m.", "The magnetic order is undecided, since the lowest states are too close to rank with confidence. One of them has a net moment of 0.8 μB per formula unit, and the values are for another. Spins are parallel out to 2.48 Å, and opposed in 2/3 of the Ni–Ni pairs at 2.56 Å and in none at 3.51 Å. DFT often gives a metal weak moments that the real one lacks, so this one's may not be real.", "This is the lowest state found from 13 collinear starts. The list's distances and energies, per Ni, are from rougher runs with fewer k-points, on the structure relaxed from parallel spins. With the two compared states relaxed and with the full k-points, this state lies 1.7 meV per Ni below parallel spins.", "In its magnetic order, a distortion strains the crystal by up to 0.3%, which is averaged out in the structure that is given."]}}